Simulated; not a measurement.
{"title": "Br• breaking the Ge–Ge back bond of (*Ge)₂(*GeBr)GeBr, on Ge(100)-(2×1), with one Br on each dimer atom", "sort": "a radical's attack on a back bond", "process": "chemical etching, by neutral molecules or atoms in a vacuum, with no ions, light or solvent", "equation": "(*Ge)₂(*GeBr)GeBr + Br(g) → Ge49–Br81–Ge41, with the radical bridging the two atoms whose bond has parted", "notation": "A star marks an atom that is bound to the rest of the solid, a dot a dangling bond, and (g) one molecule or atom in the gas.", "surface": "Ge(100)-(2×1), with one Br on each dimer atom. It was made from the H-ended face, with Br in place of each H.", "molecules": ["Br, bromine atom"], "series": [{"series": "A radical breaks one of a surface atom's bonds (the surface: Ge(100)-(2×1), with one Br on each dimer atom; the site: 1; the bond: to *Ge (a back bond); the atom's end groups: Br; the atom's bonds to the solid: 3; the atom that the radical attacks: the reacting one)", "what_changes": "the etchant", "here": "Br"}, {"series": "A radical breaks one of a surface atom's bonds (the etchant: Br; the surface: Ge(100)-(2×1), with one Br on each dimer atom; the site: 1; the atom's end groups: Br; the atom's bonds to the solid: 3; the atom that the radical attacks: the reacting one; the kind of bond: one to the solid)", "what_changes": "the bond", "here": "to *Ge (a back bond)"}, {"series": "A radical breaks one of a surface atom's bonds (the etchant: Br; the atom's end groups: Br; the atom's bonds to the solid: 3; the atom that the radical attacks: the reacting one; the kind of bond: one to the solid)", "what_changes": "the surface and its site, and where an atom has unlike bonds the one that breaks", "here": "Ge(100)-(2×1), with one Br on each dimer atom; site 1; (*Ge)₂(*GeBr)GeBr; bond to *Ge (a back bond)"}, {"series": "A radical breaks one of a surface atom's bonds (the etchant: Br; the surface: Ge(100)-(2×1), with one Br on each dimer atom; the site: 1; the atom's end groups at first: Br; the atom that the radical attacks: the reacting one; the kind of bond: one to the solid; the earlier steps' gas: Br₂)", "what_changes": "the number of earlier steps on that atom, and where an atom has unlike bonds the one that breaks", "here": "0, (*Ge)₂(*GeBr)GeBr, bond to *Ge (a back bond)"}, {"series": "A radical breaks one of a surface atom's bonds (the etchant: X; the surface: Ge(100)-(2×1), with one X on each dimer atom; the site: 1; the bond: to *Ge (a back bond); the atom's end groups: X; the atom's bonds to the solid: 3; the atom that the radical attacks: the reacting one)", "what_changes": "the halogen X", "here": "Br"}], "method": {"slab": "The slab was cut from the bulk crystal, with 7 atomic layers and an H-capped back. The lowest 2 layers and their H are held. For this record DFT relaxed all but the 32 held atoms of the slab's 80 (Ge₅₆H₁₆Br₈), in a periodic cell of 11.31 by 11.31 Å at 90° (1.28 nm²) that is 27.5 Å high.", "dft": "Plane-wave PAW DFT, with a cutoff of 510 eV (around which the plane waves fade out), a 2×2 mesh of k-points shifted from Γ by 0.5 and 0.5 of a step, Gaussian smearing of 0.01 eV and a dipole correction. Each gas is one molecule in a box, at the same cutoff. Structures were converged on r²SCAN+rVV10's own forces, to 0.03 eV/Å unless a doubt says otherwise, by our optimiser, in which a learned potential only chooses the next point. Each energy is then a single point with a search for lower electronic states, magnetic ones included. The values in HSE06-D3(BJ), rev-vdW-DF2 and RPBE are such single points on r²SCAN+rVV10's structures, and not those methods' own minima or saddles. RPBE has no dispersion term, so can put a state that dispersion binds, as it does a large adsorbed molecule, far too high.", "search": "Paths were searched with the potential PET-MAD (PET-MAD-S 1.6, learned from r²SCAN without spin), with D3(BJ) added. From 2 choices of reacting atoms it relaxed 97 poses with the bonds half made, tried to climb from 6 of them to saddles, and drove the bonds from 10 other starts, and found 9 paths, repeats included. 2 of the lowest paths were then tried in DFT. A path, or another reaction altogether, may exist. Beside those counts, a second search from 23 new starts, with another learned potential, offered DFT one further path. Paths that begin after some other reaction were refused. Products with no other broken bond were also sought from every side of the bond. In a further try DFT led the etchant to the bond along 5 open lines, which PET-MAD had helped to choose. On a line, one of the etchant's atoms was held near points 0.2 Å apart while the rest relaxed roughly, and was then let go. Saddles were sought freely from the humps of any line that ended as asked. Of 5 starts, 4 gave the step's new bonds with no other change, and 1 took the etchant to another atom or bond. On 4 lines of the former, the saddle that was found led elsewhere. DFT then repeated 3 refused starts, from this try or the earlier searches, with the same step at any atom that is equivalent by symmetry now counting. That gave no whole path that could be used.", "zero_point_terms": "They are harmonic, from the vibrations of 10 atoms at and around the reacting bonds, with all the others held.", "warnings": "The optimiser's points go through the program's interface for dynamics, which can warn of a trajectory's energy whenever the search jumps to an unrelated structure. A real change of electronic state at a given structure shows against its single point, and is then listed as a doubt."}, "known_errors": ["For five abstractions of H from silanes and germane by H or Br atoms in the gas, whose measured activation energies are 0.03 to 0.22 eV, r²SCAN+rVV10 and HSE06-D3(BJ) gave no barrier, and CCSD(T) on r²SCAN+rVV10's paths was 67% too low, so all missed our mark. The highest step of one atom's removal didn't predict the measured activation energies of eight whole etches of Si and SiO₂, and missed our mark. Three of those, all by halogens or their atoms, had a stage for which no path to a stable product was found, and the other five were off by 0.8 eV on average (about 80%).", "In a random 44 steps with a whole barrier, a harder search from another seed moved that by a mean 0.04 eV (3%), and lowered no highest saddle by over 0.05 eV, but in two it found only a barrier 0.3 or 0.5 eV (5 or 48%) higher. Of eight with a partial or stray path, it lowered one by 1.05 eV (75% of those barriers' mean). Of 11 with no barrier, it gave a saddle in one. ", "Energies are electronic ones, extrapolated to no smearing, with no zero-point, thermal or entropy terms and no spin–orbit coupling. They hold for this slab and coverage, and the slab's size wasn't varied for this case.", "So the lack of a path doesn't show that this step is hard."], "doubts": ["Semilocal DFT spreads an unpaired electron too widely, which usually lowers a radical's barriers, and can remove them.", "Spin–orbit coupling is left out. It lowers a free halogen atom more than a bound one, so energies from the gas are too low, slightly for Cl and most for I.", "Some of these results are doubtful; see the notes after them."], "reacting_bonds": {"mechanism_searched": "The radical binds to the reacting Ge atom, and the bond parts. An attack on the bond's other atom is another step.", "where_the_product's_search_began": "directly", "bonds_to_form": ["Ge49–Br81"], "bonds_to_break": ["Ge49–Ge41"]}, "outcome": "No path for this step was found, so the barrier is unknown. The search ended thus: “The etchant had already reacted where the path began.” The product is the lowest that a separate search with the potential found, relaxed by DFT.", "values": [{"quantity": "barrier", "definition": "No path was found.", "eV": null}, {"quantity": "adsorption energy", "definition": "The energy of the adsorbed complex less that of the reactants apart. It's negative where the gas binds, before it reacts. Only places near the reacting sites were searched.", "eV": {"r²SCAN+rVV10": -0.4, "HSE06-D3(BJ)": -0.33, "rev-vdW-DF2": -0.51, "RPBE": -0.16}, "agreement": "The slab's 3 methods with dispersion agree on the sign, and span 0.18 eV, or 45% of r²SCAN+rVV10's value. RPBE, without dispersion, has the same sign as r²SCAN+rVV10.", "zero_point_term_to_add_eV": {"r²SCAN+rVV10": 0.01}}, {"quantity": "reaction energy", "definition": "The energy of the surface after the step less that of the reactants apart. It's negative where the step releases energy.", "eV": {"r²SCAN+rVV10": -0.45, "HSE06-D3(BJ)": -0.25, "rev-vdW-DF2": -0.77, "RPBE": 0.08}, "agreement": "The slab's 3 methods with dispersion agree on the sign, and span 0.52 eV, or 116% of r²SCAN+rVV10's value. RPBE, without dispersion, has the opposite sign to r²SCAN+rVV10.", "zero_point_term_to_add_eV": {"r²SCAN+rVV10": 0.0}}], "states": {"about": "All of these are r²SCAN+rVV10's, unless a key names another method. An atom's number is its place in the cell, and a bonded neighbour is any atom within about 1.3 times the sum of the covalent radii, which at a saddle can be a mere contact. Energies count from the surface before the step, with any arriving gas far away. Bader's charges are left out where their basins were doubtful, and on a slab with covalent bonds between like atoms, where their signs can mislead. Löwdin's are on another scale, and are too positive by the electrons that their orbitals miss, as their mean shows. Atoms' moments are Hirshfeld's. A slab's gap and edges are those of the whole thin slab at its k-points, surface states and underside included, so they aren't the material's own. Those points omit Γ, so they can overstate even the slab's gap, and serve only to compare states. The dipole is the whole cell's, and is positive where its positive end is on top.", "in_order": [{"state": "the surface before the step", "is": "a minimum", "lengths_Å": {"Ge49–Ge41": 2.45}, "bonded_neighbours_Å": {"Ge41": "Ge49 2.45, Ge56 2.45, Ge36 2.46, Ge33 2.47", "Ge49": "Br73 2.30, Ge41 2.45, Ge42 2.45, Ge52 2.52"}, "loewdin_charges_e": {"Ge41": 0.0, "Ge49": 0.24, "mean of all atoms": 0.03}, "gap_eV": {"r²SCAN+rVV10": 1.27, "HSE06-D3(BJ)": 1.69}, "band_edges_from_the_vacuum_eV": {"r²SCAN+rVV10": {"highest_filled": -6.05, "lowest_empty": -4.78}, "HSE06-D3(BJ)": {"highest_filled": -6.3, "lowest_empty": -4.6}}, "dipole_e_Å": -0.9}, {"state": "the arriving gas", "is": "an atom of Br", "bonded_neighbours_Å": {"Br81": "none"}, "loewdin_charges_e": {"Br81": 0.01, "mean of all atoms": 0.01}, "moments_muB": {"molecule": 1.0, "Br81": 1.0}}, {"state": "the adsorbed complex", "is": "a minimum off the path, the lowest that was found with the gas whole, which may lie at another site", "energy_eV": -0.4, "lengths_Å": {"Br81–Br80": 2.88, "Br81–Br73": 3.65}, "bonded_neighbours_Å": {"Br73": "Ge49 2.29", "Br80": "Ge56 2.35", "Br81": "none"}, "loewdin_charges_e": {"Br73": -0.11, "Br80": -0.01, "Br81": -0.18, "mean of all atoms": 0.03}, "moments_muB": {"cell": 1.0, "Br81": 0.7, "Br80": 0.16}, "gap_eV": {"r²SCAN+rVV10": 0.31, "HSE06-D3(BJ)": 0.81}, "dipole_e_Å": -1.16}, {"state": "the surface after the step", "is": "a minimum", "energy_eV": -0.45, "lengths_Å": {"Ge49–Br81": 2.49, "Ge49–Ge41": 3.58}, "bonded_neighbours_Å": {"Ge41": "Ge33 2.44, Ge56 2.44, Ge36 2.48, Br81 2.58", "Ge49": "Br73 2.32, Br81 2.49, Ge42 2.52, Ge52 2.57", "Br81": "Ge49 2.49, Ge41 2.58"}, "loewdin_charges_e": {"Ge41": 0.11, "Ge49": 0.34, "Br81": 0.01, "mean of all atoms": 0.03}, "gap_eV": {"r²SCAN+rVV10": 0.0, "HSE06-D3(BJ)": 0.0}, "dipole_e_Å": -0.82, "other_bonds_since_the_reactants": "Ge41–Br81 formed"}]}, "structures": {"about": "Positions in Å of the reacting groups and the atoms that hold them, with the vacuum along +z. The minima and saddles are r²SCAN+rVV10's. The slab is periodic in its plane, so two bonded atoms may be printed a cell apart.", "the surface before the step": "Ge33 2.83 5.66 12.70; Ge36 5.66 2.83 12.47; Ge41 4.31 4.18 14.01; Ge42 7.13 7.01 14.01; Ge49 6.18 5.13 15.26; Ge52 7.96 3.35 15.26; Ge56 3.35 2.31 15.26; Br73 5.64 5.67 17.43", "the surface after the step": "Ge33 2.73 5.66 12.61; Ge36 5.72 2.89 12.53; Ge41 4.06 4.10 13.92; Ge42 7.17 7.03 14.09; Ge49 6.76 5.33 15.91; Ge52 8.07 3.19 15.37; Ge56 3.27 2.21 15.25; Br73 7.20 5.75 18.15; Br81 4.30 5.66 15.96"}, "notes_on_the_results": {"doubts": ["One of the potential's lowest adsorbed complexes reacted as DFT relaxed it, by this step or another, so there may be a way with no barrier.", "In the surface after the step the total moment doesn't fit the number of electrons, since levels are partly filled over the k-points. That is no true spin state of one reacting site."]}, "run_times": ["r²SCAN+rVV10 relaxation, with the learned potential PET-MAD choosing the steps, 9 runs (80 to 81 atoms): 38 to 15,406 s each on 16 vCPUs (AMD EPYC, Intel Xeon, Intel Xeon 6975P-C).", "r²SCAN+rVV10 single point, with a search for lower electronic states, 12 runs (80 to 81 atoms): 90 to 924 s each on 16 vCPUs (AMD EPYC, AMD EPYC 9755, Intel Xeon, Intel Xeon 6975P-C, Intel Xeon Platinum 8259CL).", "search for the step's paths with the learned potential PET-MAD and D3(BJ), 2 runs (81 atoms): 992 to 1,311 s each on 16 vCPUs (AMD EPYC, Intel Xeon).", "starts for a second search with the learned potential PET-MAD and D3(BJ), 2 runs (81 atoms): 83 to 202 s each on 8 vCPUs (AMD EPYC).", "searches for saddles and their ends with a learned potential, and not DFT, 2 runs (81 atoms): 87 to 91 s each on one shared H100.", "single points on a second search's paths with the learned potential PET-MAD and D3(BJ), 2 runs (81 atoms): 32 to 55 s each on 4 vCPUs (AMD EPYC, Intel Xeon).", "r²SCAN+rVV10 relaxation of a molecule in the DFT code, with the learned potential PET-MAD choosing the steps (1 atoms): 67 s on 8 vCPUs (AMD EPYC).", "r²SCAN+rVV10 single point of a molecule in the DFT code, with a search for lower electronic states (1 atoms): 63 s on 8 vCPUs (AMD EPYC).", "r²SCAN+rVV10 search for saddles and their ends in the DFT code, with the learned potential PET-MAD choosing the steps, 3 runs (81 atoms): 9,701 to 35,301 s each on 16 vCPUs (Intel Xeon, Intel Xeon 6975P-C).", "search for the lowest product with the learned potential PET-MAD and D3(BJ) (81 atoms): 143 s on 16 vCPUs (AMD EPYC).", "rev-vdW-DF2 single point of a molecule in the DFT code, with a search for lower electronic states (1 atoms): 55 s on 8 vCPUs (AMD EPYC).", "RPBE single point of a molecule in the DFT code, with a search for lower electronic states (1 atoms): 26 s on 8 vCPUs (AMD EPYC).", "HSE06-D3(BJ) single point of a molecule in the DFT code, with a search for lower electronic states (1 atoms): 24 s on 8 vCPUs (AMD EPYC).", "rev-vdW-DF2 single point, with a search for lower electronic states, 4 runs (80 to 81 atoms): 114 to 280 s each on 16 vCPUs (AMD EPYC, Intel Xeon).", "RPBE single point, with a search for lower electronic states, 4 runs (80 to 81 atoms): 71 to 392 s each on 16 vCPUs (AMD EPYC, Intel Xeon).", "HSE06-D3(BJ) single point, with a search for lower electronic states (80 atoms): 21 s on one H200.", "HSE06-D3(BJ) single point, with a search for lower electronic states, 3 runs (81 atoms): 27 to 33 s each on one H100.", "r²SCAN+rVV10 force constants by finite differences in the DFT code, 8 runs (80 to 81 atoms): 960 to 4,085 s each on 16 vCPUs (AMD EPYC 9755, Intel Xeon 6975P-C, Intel Xeon Platinum 8375C).", "r²SCAN+rVV10 force constants by finite differences in the DFT code (1 atoms): 67 s on 8 vCPUs (AMD EPYC).", "rev-vdW-DF2 single points on 3 structures in the DFT code, with a search for lower electronic states (81 atoms): 574 s on 16 vCPUs (AMD EPYC 9755).", "RPBE single points on 3 structures in the DFT code, with a search for lower electronic states (81 atoms): 313 s on 16 vCPUs (AMD EPYC).", "HSE06-D3(BJ) single points on 3 structures in the DFT code, with a search for lower electronic states (81 atoms): 64 s on one H100.", "single points of a molecule or a capped cluster in HSE06-D3(BJ), ωB97M-V, r²SCAN+rVV10, in a triple-zeta basis, in the DFT code, 2 runs (1 to 29 atoms): 3 to 60 s each on 8 vCPUs (AMD EPYC, AMD EPYC 9755).", "single points of a molecule or a capped cluster in HSE06-D3(BJ), ωB97M-V, r²SCAN+rVV10, in a triple-zeta basis, in the DFT code (30 atoms): 526 s on 16 vCPUs (AMD EPYC).", "search for open lines to the bond with the learned potential PET-MAD and D3(BJ) (81 atoms): 566 s on 16 vCPUs (AMD EPYC).", "r²SCAN+rVV10 search for a direct attack in the DFT code, with the learned potential PET-MAD choosing the steps, 8 runs (81 atoms): 1,543 to 15,418 s each on 16 vCPUs (AMD EPYC, AMD EPYC 9755, Intel Xeon, Intel Xeon 6975P-C, Intel Xeon Platinum 8488C).", "search for an intact product with the learned potential PET-MAD and D3(BJ) (81 atoms): 332 s on 16 vCPUs (AMD EPYC)."]}